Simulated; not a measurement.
{"formula": "Ca3PuN4", "space_group": "P2/c", "property": "relaxed structure and formation energy", "method": {"name": "r²SCAN", "program": "dft", "known_error": "On compounds of Pa to Cm in our tests, with or without rVV10, it missed over 50 measured formation enthalpies by 0.07 to 0.08 eV per atom and 147 volumes by 2.2% on average."}, "notes": ["A learned potential took the relaxation's first steps, and DFT finished it. No distortion of lower symmetry was looked for, except any that an order of spins or orbitals brings, so the crystal may be unstable against one.", "The values with spin–orbit coupling rest on a further run, with no atom moved and the spins started along c. All the others leave it out. With Pa to Cm we haven't tested the coupling's effect on the formation energy against measurement, and it can differ much between functionals and between programs.", "The hull is built from a list of measured and predicted phases of these elements, in the same method. Most of those were relaxed by a learned potential and then loosely by DFT, which in a few left the potential's cell as it was.", "In our tests the cohesive energies of Th to Cm missed by up to 1 eV per atom.", "The density takes Pu's mass number as 244.", "A label such as Ca1 counts that element's sites, in the structure's order.", "The formation energy is relative to fcc Ca, distorted δ-Pu (not its usual form, antiferromagnetic in r²SCAN, unlike the real metal) and N₂ molecules.", "A partly filled 5f shell has several states in r²SCAN, and a calculation can end in one that is up to 0.1 eV per atom above the lowest, with another gap and another ranking of the magnetic orders.", "The moments on plutonium are the spins alone, without the orbital moment, which opposes the spin and is usually as large or larger. The real moments on plutonium, and their order, may be quite different, or they may vanish.", "Plutonium has no stable isotope, so this crystal is radioactive.", "r²SCAN can choose the wrong magnetic order, or give one to a crystal that really has none."], "structure": {"cell": {"a": 6.047, "b": 6.831, "c": 6.066, "beta": 111.22}, "sites": [["Ca", "2e", 0, 0.1235, 0.25], ["Ca", "2e", 0, 0.6237, 0.25], ["Ca", "2f", 0.5, 0.8752, 0.25], ["Pu", "2f", 0.5, 0.3739, 0.25], ["N", "4g", 0.2688, 0.1558, 0.0371], ["N", "4g", 0.2904, 0.4022, 0.5127]], "relaxed_in": "r²SCAN", "before_relaxation": {"source": "a calculated one from the Alexandria database", "space_group": "P2/c", "cell": {"a": 6.061, "b": 6.901, "c": 6.058, "beta": 110.86}, "sites": [["Ca", "2e", 0, 0.122, 0.25], ["Ca", "2e", 0, 0.624, 0.25], ["Ca", "2f", 0.5, 0.8755, 0.25], ["Pu", "2f", 0.5, 0.3735, 0.25], ["N", "4g", 0.2688, 0.155, 0.0366], ["N", "4g", 0.2939, 0.4029, 0.5077]]}}, "values": {"formation_energy_eV_per_atom": -1.262, "energy_above_hull_meV_per_atom": 6, "cohesive_energy_eV_per_atom": 4.84, "band_gap_eV": 0.76, "gap_is_direct": true, "least_direct_gap_eV": 0.76, "density_g_per_cm3": 5.98, "volume_Å3_per_atom": 14.6, "magnetic_order": "antiferromagnetic", "kind_of_order_is_decided_in_this_method": true, "net_moment_μB_per_formula_unit": 0.0, "formation_energy_with_spin_orbit_eV_per_atom": -1.315, "band_gap_with_spin_orbit_eV": 0.68, "dimensions_of_bonding": 3, "is_polar": false, "nearest_neighbours_Å": {"Pu–N": 2.13, "Ca–N": 2.42}, "neighbours": {"Ca1": "6 N (2 at 2.42, 2 at 2.69 and 2 at 2.70 Å) [CaN₆ octahedron, uneven bonds, angles 80 to 95°]", "Ca2": "6 N (4 at 2.43 and 2 at 2.65 Å) [CaN₆ octahedron, angles 77 to 103°]", "Ca3": "6 N (2 at 2.44, 2 at 2.45 and 2 at 2.61 Å) [CaN₆ octahedron, angles 77 to 103°]", "Pu": "6 N (2 at 2.13, 2 at 2.17 and 2 at 2.38 Å) [PuN₆ octahedron, uneven bonds, angles 80 to 94°]", "N1": "1 Pu at 2.13 Å and 5 Ca at 2.42 to 2.70 Å", "N2": "2 Pu at 2.17 and 2.38 Å and 4 Ca at 2.43 to 2.69 Å"}, "shortest_distances_of_other_pairs_Å": {"Ca–Pu": 3.41, "Ca–Ca": 3.41, "Pu–Pu": 3.49}, "lowest_mixture_of_other_formulas": [{"formula": "Ca4PuN5", "space_group": "I4/m", "share_of_atoms": 0.714, "formation_energy_eV_per_atom": -1.224, "structure_is_from": "Alexandria"}, {"formula": "Ca5Pu3N8", "space_group": "R-3m", "share_of_atoms": 0.286, "formation_energy_eV_per_atom": -1.355, "structure_is_from": "Alexandria"}], "energy_above_that_mixture_meV_per_atom": 0}, "notes_on_the_results": {"notes": ["Through its 6 N, Ca1 shares edges with 10 Ca and 2 Pu, and corners with 2 Ca (Ca–N–Ca 167°) and 4 Pu. Through its 6 N, Ca2 shares edges with 8 Ca and 4 Pu, and corners with 4 Ca (Ca–N–Ca 166°) and 2 Pu. Through its 6 N, Ca3 shares edges with 8 Ca and 4 Pu, and corners with 6 Ca (Ca–N–Ca 166 to 167°). Through its 6 N, Pu shares edges with 10 Ca and 2 Pu, and corners with 6 Ca.", "The crystal lies 6 meV per atom above another structure of this formula, one built by analogy with a form of Ca₃UN₄, in space group I4/mmm. That structure has a formation energy of −1.268 eV per atom and 14.6 Å³ per atom, and is listed with 8 atoms in its primitive cell. On its own mesh of k-points, that structure's gap is 0.4 eV in r²SCAN (a full calculation may find another magnetic order, and a gap that differs by about 1 eV).", "Its gap is called direct or indirect in the zone of the magnetic cell, which is twice as large as the crystal's primitive cell and folds its bands. r²SCAN puts the filled 5f levels of plutonium too high and the empty ones too low, so the real gap may be much wider than r²SCAN's."]}, "run_times": {"relaxation_and_ground_state": ["The learned potential PET-OMat, first guess at the structure, which DFT may not use (16 atoms): 15 s on 4 vCPUs (AMD EPYC).", "r²SCAN single point, 4 runs (16 atoms): from 22 s (72 k-points, light settings) to 2.4 min (72 k-points, spin-polarised, light settings) on 4 vCPUs (Intel Xeon), summing to 5.3 min.", "r²SCAN single point, 33 runs (spin-polarised): from 17 s (16 atoms, 96 k-points, light settings) to 4.7 min (64 atoms, 30 k-points, light settings) on 16 vCPUs, summing to 42 min.", "r²SCAN single point (64 atoms, 30 k-points, spin-polarised, light settings): 7.1 min on 32 vCPUs (Intel Xeon).", "r²SCAN relaxation (16 atoms, 72 k-points, spin-polarised, 8 steps): 2.2 min on 16 vCPUs (Intel Xeon).", "r²SCAN single point with band energies, 3 runs (32 atoms, spin-polarised): from 78 s (24 k-points, bands at 15 k-points) to 5.6 min (90 k-points, bands at 122 k-points) on 16 vCPUs (Intel Xeon), summing to 9.2 min.", "r²SCAN+SOC single point with band energies (32 atoms, 24 k-points, bands at 15 k-points): 19 min on 16 vCPUs (Intel Xeon).", "Together these used 24 vCPU-hours."]}}